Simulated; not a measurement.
{"formula": "SrCe2Se4", "space_group": "I-42d", "property": "orbital make-up of the electronic states", "method": {"name": "r²SCAN+rVV10, with Löwdin's projections of the states", "program": "our DFT code", "known_error": "In our tests on 61 crystals, our DFT code and VASP agreed within 0.05 eV on a centre and 1 point on a share nine times in ten, but another choice of orbitals often changes a share by 10 to 60% of itself, and typically moves a centre by 0.1 eV, or by 0.3 for an early metal's d and 0.7 for a metal's p."}, "notes": ["Our DFT code projects the states on free atoms' orbitals, made orthogonal by Löwdin's method, and our own script averages over energy, so counts and shares are approximate.", "A shell's centre is the mean energy of the middle 80% of its filled states, over all its element's atoms, and its marks are the means around their 10% and 90% points. Its count includes its share of the bonds, so a formally empty shell has one too.", "Energies are from the valence-band top, and states are counted down to −12 eV, or −17 for Ce 5d and Se 4p. A shell may have gaps between its marks, so its centre is a mean and needn't be a level. Weight in a distant band can pull a mark far out, and the centre too.", "The shares of the highest filled and the lowest empty state are means over any states that are degenerate with them. Those within 0.3 eV can differ, since a flatter band nearby can outweigh that state.", "The rest of the states lies in shells that aren't named, such as most elements' outer s, or in no orbital, as between the atoms. Most metals' empty p shells aren't projected on, so their neighbours' counts and shares take in part of that weight.", "The empty d shell of Sr is projected on for the shares, and not for the counts.", "The d shells of Sr and Ce are wide enough to take in part of the neighbours' states, so their weight in the filled states can be too high.", "These states are calculated without spin–orbit coupling, which would split Ce 4f and Se 4p.", "The remaining notes are on the crystal's structure and ground state.", "r²SCAN leaves the 4f electron of trivalent Ce at the Fermi level, which can make an insulator a metal. A partly filled 4f shell has several states in r²SCAN, and a calculation can end in one that is up to 0.1 eV per atom above the lowest.", "r²SCAN+rVV10 can choose the wrong magnetic order, or give one to a crystal that really has none."], "caution": "The crystal's structure or ground state is in some doubt; see the notes after the results.", "structure": {"cell": {"a": 9.069, "c": 9.029}, "sites": [["Sr", "4a", 0, 0, 0], ["Ce", "8d", 0.3726, 0.25, 0.125], ["Se", "16e", 0.0747, 0.1741, 0.3075]], "relaxed_in": "r²SCAN+rVV10", "starting_structure": "a calculated one from the Materials Project"}, "values": {"filled_shells": {"Ce 5d": {"electrons_per_atom": 1.8, "centre_eV": null, "lower_mark_eV": null, "upper_mark_eV": -1.7}, "Ce 4f": {"electrons_per_atom": 1.2, "centre_eV": -0.2, "lower_mark_eV": -1.9, "upper_mark_eV": 0.0}, "Se 4p": {"electrons_per_atom": 4.8, "centre_eV": -2.74, "lower_mark_eV": -4.1, "upper_mark_eV": -1.4}}, "shares_within_0.3_eV_of_the_valence_band_top_percent": {"Ce 4f": 98, "Se 4p": 1, "Ce 5d": 1}, "shares_within_0.3_eV_of_the_conduction_band_bottom_percent": {"Ce 4f": 93, "Ce 5d": 4, "Se 4p": 2, "Sr 4d": 1, "the rest": 1}, "shares_of_the_highest_filled_state_percent": {"Ce 4f": 98, "Se 4p": 2}, "shares_of_the_lowest_empty_state_percent": {"Ce 4f": 92, "Ce 5d": 5, "Se 4p": 1, "Sr 4d": 1, "the rest": 1}}, "ground_state": {"method": "r²SCAN+rVV10", "program": "our DFT code", "energy_above_hull_meV_per_atom": 0, "magnetic_order": "antiferromagnetic", "kind_of_order_is_decided_in_this_method": false}, "notes_on_the_results": {"notes": ["Part of Ce 5d lies far down, among the s bands, which pull its lower mark down to −11.3 eV, and can pull its centre too, which comes out at −3.69 eV, so neither is given as a value.", "The remaining notes are on the crystal's structure and ground state.", "Learned potentials relaxed some other structures of this formula and put them higher, and DFT didn't calculate them, so one may still be lower.", "The magnetic order is undecided, since the states that were compared may fill their orbitals differently.", "Beside the open 4f shell of trivalent Ce, the gap in r²SCAN+rVV10 usually opens at the 4f levels, and one of this size was typically a third of HSE06's in our tests."]}, "run_times": {"this_property": ["Our DFT code, r²SCAN+rVV10 single point with density of states, with its SCF unconverged, 2 runs (28 atoms, 48 k-points, 320-point k-mesh for the density of states, spin-polarised): 24 min each on 16 vCPUs (Intel Xeon).", "Our DFT code, r²SCAN+rVV10 single point with density of states, 2 runs (28 atoms, 48 k-points, 320-point k-mesh for the density of states, spin-polarised): 25 to 32 min each on 32 vCPUs (Intel Xeon).", "Together these used 43 vCPU-hours.", "Of these, the runs added for the analysis of the shells (methods run: r²SCAN+rVV10) used 20 vCPU-hours.", "Of these, the runs added for the analysis of the band edges (methods run: r²SCAN+rVV10) used 23 vCPU-hours.", "A calculation may also rest on runs that weren't added for it."]}}